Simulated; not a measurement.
{"formula": "FePt3Ga", "space_group": "C2/c", "property": "electric field gradients and quadrupole couplings", "method": {"name": "r²SCAN", "program": "dft", "known_error": "These runs use the DFT code's usual PAW data, as the ground state did."}, "notes": ["The gradients are for atoms at rest. Vzz is the tensor's principal value of largest size. A coupling is the size of eQVzz/h, for the isotope's tabulated quadrupole moment Q (Stone, IAEA, INDC(NDS)-0833, 2021). A site's number counts its element's sites in the structure's order.", "Spin–orbit coupling is left out, which can move the gradients at and beside Pt. In our tests it moved some heavy elements' by next to nothing, and Bi's in Bi₂Se₃ by over half.", "The gradients are those of the magnetic state, whose order, uneven filling of the orbitals or slight distortion can give a site a gradient or an asymmetry that the structure's symmetry forbids. Where it makes a site's atoms differ, the largest is given. An NQR line leaves out the hyperfine field of that order, which would split it.", "The remaining notes are on the crystal's structure and ground state.", "r²SCAN puts the magnetic metals Cr, Fe and Co too low in energy beside many of their compounds, so one that has been made can seem unstable, most of all where that element is among its competing phases.", "r²SCAN can give a metal moments that are too large, or that the real one lacks, and can choose the wrong order."], "caution": "Some of these results are doubtful; see the notes after them.", "structure": {"cell": {"a": 4.495, "b": 14.828, "c": 4.495, "beta": 102.98}, "sites": [["Fe", "4e", 0, 0.1465, 0.25], ["Pt", "4e", 0, 0.5615, 0.25], ["Pt", "4e", 0, 0.7508, 0.25], ["Pt", "4e", 0, 0.9414, 0.25], ["Ga", "4e", 0, 0.3518, 0.25]], "relaxed_in": "r²SCAN", "starting_structure": "a calculated one from the Alexandria database"}, "values": {"sites": {"Fe": {"Vzz_1e21_V_per_m2": -1.71, "asymmetry": 0.11}, "Pt1": {"Vzz_1e21_V_per_m2": 9.52, "asymmetry": 0.11, "Vzz_axis": "at 52° to its shortest bond (to Fe)"}, "Pt2": {"Vzz_1e21_V_per_m2": 13.2, "asymmetry": 0.15, "Vzz_axis": "at 50° to its shortest bond (to Ga)"}, "Pt3": {"Vzz_1e21_V_per_m2": 11.0, "asymmetry": 0.21, "Vzz_axis": "at 54° to its shortest bond (to Fe)"}, "Ga": {"Vzz_1e21_V_per_m2": -2.47, "asymmetry": 0.8, "isotope": "69Ga", "quadrupole_coupling_size_MHz": 10.2, "highest_NQR_line_MHz": 5.62}}}, "ground_state": {"method": "r²SCAN", "program": "dft", "energy_above_hull_meV_per_atom": 38, "magnetic_order": "ferromagnetic"}, "notes_on_the_results": {"notes": ["By Löwdin's projections in the DFT code, Pt1's d orbitals hold 9.04 electrons, and dxy + dx²−y² − (dxz + dyz)/2 − dz² is −0.03, with z along the axis of Vzz; Pt2's d orbitals hold 9.06 electrons, and dxy + dx²−y² − (dxz + dyz)/2 − dz² is −0.06, with z along the axis of Vzz; Pt3's d orbitals hold 9.05 electrons, and dxy + dx²−y² − (dxz + dyz)/2 − dz² is −0.02, with z along the axis of Vzz. These counts move charge from anions to cations, so they compare only between sites with like neighbours, and to about 0.03 electron. A positive imbalance makes Vzz more positive, but uneven p orbitals, which aren't counted, often outweigh it.", "The gradient at Pt1, Pt2 and Pt3 is what is left of large parts that cancel.", "At Fe and Ga, a coarser mesh of k-points may change the gradient by up to a quarter, or by 0.04 × 10²¹ V/m² where it is small.", "We haven't compared a gradient at Pt1, Pt2 and Pt3 with measurement, so the known error doesn't cover it."]}, "run_times": {"this_property": ["r²SCAN single point with electric field gradients (10 atoms, 2,700 k-points, spin-polarised): 5.4 min on 16 vCPUs (Intel Xeon).", "r²SCAN single point with electric field gradients on a coarser k-mesh as a check (10 atoms, 1,440 k-points, spin-polarised): 2.8 min on 16 vCPUs (Intel Xeon).", "r²SCAN single point (10 atoms, 675 k-points, spin-polarised): 68 s on 16 vCPUs (AMD EPYC).", "Together these used 2.5 vCPU-hours."]}}